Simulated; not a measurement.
{"material": "AlN with Ca on 8.33% of the cation sites and Zr on 8.33% of the cation sites, as a (0001) film at -1% biaxial strain", "wanted": "its permittivity, stiffness and piezoelectric constants", "series": ["AlN with 4 X on cation sites and 4 Zr on cation sites, in a cell of 48 formula units, as a film at -1% strain: the element X changes", "AlN with 4 Ca on cation sites and 4 X on cation sites, in a cell of 48 formula units, as a film at -1% strain: the element X changes", "AlN with 4 Ca on cation sites and 4 Zr on cation sites, in a cell of 48 formula units, as a film: the strain changes", "AlN with n Ca on cation sites and n Zr on cation sites, in a cell of 48 formula units, as a film at -1% strain: the number n changes"], "method": "Plane-wave PAW DFT in our DFT code, at 0 K, in a neutral periodic cell of 48 formula units, Al40Ca4Zr4N48, with a smooth cutoff centred at 570 eV (510 in HSE06). Structures were searched with the learned potential PET-MAD, and relaxed on the forces of r²SCAN+rVV10. The cations are in one fixed quasi-random arrangement. The film is a bulk cell with no surfaces, whose plane is held at this strain from the same composition's stress-free wurtzite phase (positive is tensile). Its height is free. Values in r²SCAN, PBEsol and LDA are each relaxed again in that functional, on its own lattice. Gaps are between the last filled and the first empty level on four k-points that include Γ, after a search for lower electronic states, and HSE06's are on the r²SCAN+rVV10 structures. Optical permittivities and Born charges are by perturbation theory, on k-points that our DFT code refines. The ions' harmonic response, the stiffness and the Berry phases are by finite differences on the k-point (¼, ¼, ¼).", "definitions": "Permittivities are relative and at fixed strain, stiffnesses are at fixed field, and piezoelectric constants are the proper ones. All are those of one domain, with no part from moving walls, hopping defects or a change of phase. Axis 3 is c, from a cation to the anion that it bonds along c, and the tensors are averaged about it. d33f = e33/C33 and e31f = e31 − e33·C13/C33 are a clamped film's, kt² = e33²/(e33² + ε₀·ε33·C33), and the sound speed is the longitudinal one at open circuit. Stiffnesses are the slopes of the stress in the strained state, and C13 is that of σ3. The effective polar frequency is that at which one vibration with all the Born charges' strength would give the ions' part of the permittivity. The shifts are means along axis 3, for a field or a strain along it, and linearity is tested only there. Coordinations are Hoppe's effective ones.", "known_errors": ["Mean errors of r²SCAN+rVV10 against measurements at room temperature, with marks that were set beforehand: undoped wurtzites' stiffness, 5% on 15 values (mark 10%); undoped wurtzites' piezoelectric constants, 17% on 6 values (mark 20%); undoped wurtzites' static permittivity, 8% on 5 values (mark 15%); AlScN's stiffness, 5% on 14 values (mark 10%) and 8% on 6 changes with doping (mark 50%); AlScN's piezoelectric constants e, 10% on 11 values (mark 20%) and 22% on 2 changes with doping (mark 50%); AlScN's piezoelectric constants d, 13% on 7 values (mark 30%); d33 in wurtzite alloys other than AlScN, 57% on 4 values (mark 30%), which misses; their gain in d33, 37% on 6 changes with doping (mark 50%); AlN alloys' coupling, 36% on 7 values (mark 30%) and 65% on 2 changes with doping (mark 50%), which misses; AlN alloys' sound speed, 6% on 5 values (mark 7%) and 20% on 3 changes with doping (mark 50%); AlN alloys' static permittivity, 19% on 8 values (mark 20%); wurtzites' optical permittivity, 12% on 11 values (mark 10%) and 37% on 5 changes with doping (mark 50%), which misses.", "For AlN and its alloys alone, the sizes were off by these amounts: static permittivity −35 to +15% (9 values); constants e −13 to +24% (14 values); constants d −22 to +28% (9 values); coupling −4 to +94% (7 values); stiffness −16 to +14% (19 values); optical permittivity −6 to −3% (3 values).", "Most alloys' measured values are films' or resonators', and laboratories differ by up to about half, so that error may not all be the method's. Strained films, GaN's piezoelectric constants and hosts other than AlN, GaN and ZnO weren't checked against measurements.", "Against denser k-meshes, in three alloys, the semilocal permittivities, stiffnesses and e33 moved by 0.2% at most, and the shears' e by under 2%.", "In 8 polar cells VASP, along our DFT code's patterns of shifts, differed on average by 12.6% in the ions' part of ε33, 1.2% in e33 and 0.3% in C33.", "In 12 nitride alloys, the standard deviation between two or three quasi-random arrangements was 0 to 8% in e33, 1 to 12% in d33f and 0 to 5% in ε33."], "phases": {"wurtzite": {"static_permittivity_33": {"r²SCAN+rVV10": 11.01, "r²SCAN": 11.05, "PBEsol": 11.78, "LDA": 11.5}, "static_permittivity_11": {"r²SCAN+rVV10": 8.89, "r²SCAN": 8.9, "PBEsol": 9.46, "LDA": 9.28}, "optical_permittivity_33": {"r²SCAN+rVV10": 4.9, "r²SCAN": 4.88, "PBEsol": 5.37, "LDA": 5.29}, "optical_permittivity_11": {"r²SCAN+rVV10": 4.67, "r²SCAN": 4.65, "PBEsol": 5.1, "LDA": 5.03}, "e33_C_per_m2": {"r²SCAN+rVV10": 1.5, "r²SCAN": 1.45, "PBEsol": 1.59, "LDA": 1.67}, "e31_C_per_m2": {"r²SCAN+rVV10": -0.7, "r²SCAN": -0.68, "PBEsol": -0.73, "LDA": -0.76}, "e15_C_per_m2": {"r²SCAN+rVV10": -0.44, "r²SCAN": -0.42, "PBEsol": -0.45, "LDA": -0.48}, "d33f_pm_per_V": {"r²SCAN+rVV10": 4.82, "r²SCAN": 4.65, "PBEsol": 5.54, "LDA": 5.59}, "e31f_C_per_m2": {"r²SCAN+rVV10": -1.28, "r²SCAN": -1.22, "PBEsol": -1.38, "LDA": -1.46}, "thickness_coupling_kt2_percent": {"r²SCAN+rVV10": 6.9, "r²SCAN": 6.4, "PBEsol": 7.8, "LDA": 8.4}, "C33_GPa": {"r²SCAN+rVV10": 312, "r²SCAN": 311, "PBEsol": 287, "LDA": 299}, "C11_GPa": {"r²SCAN+rVV10": 339, "r²SCAN": 339, "PBEsol": 317, "LDA": 331}, "C12_GPa": {"r²SCAN+rVV10": 149, "r²SCAN": 146, "PBEsol": 144, "LDA": 152}, "C13_GPa": {"r²SCAN+rVV10": 120, "r²SCAN": 118, "PBEsol": 118, "LDA": 126}, "C44_GPa": {"r²SCAN+rVV10": 94, "r²SCAN": 94, "PBEsol": 86, "LDA": 89}, "sound_speed_along_c_km_per_s": {"r²SCAN+rVV10": 9.71, "r²SCAN": 9.7, "PBEsol": 9.38, "LDA": 9.49}, "gap_eV": {"r²SCAN+rVV10": 2.63, "r²SCAN": 2.64, "PBEsol": 2.26, "LDA": 2.24, "HSE06": 3.46}, "lattice_constants_A": {"r²SCAN+rVV10": [3.174, 5.088], "r²SCAN": [3.179, 5.096], "PBEsol": [3.181, 5.09], "LDA": [3.157, 5.047]}, "what_explains_them_in_r²SCAN+rVV10": {"c_over_a": 1.603, "mean_u": 0.383, "least_and_most_buckling_of_a_column_A": [0.27, 0.7], "volume_per_cation_site_A3": 22.2, "density_g_per_cm3": 3.548, "by_element": {"Al": {"coordination": 3.9, "bond_A": 1.893, "bader_charge_e": 2.49, "born_charge_11_33_e": [2.57, 2.71], "shift_against_N_pm_per_MV_per_cm": 0.24, "shift_against_N_pm_per_percent_of_strain": 0.78}, "Ca": {"coordination": 4.0, "bond_A": 2.241, "bader_charge_e": 1.43, "born_charge_11_33_e": [2.18, 2.34], "shift_against_N_pm_per_MV_per_cm": 0.3, "shift_against_N_pm_per_percent_of_strain": 2.49}, "Zr": {"coordination": 4.1, "bond_A": 2.062, "bader_charge_e": 2.29, "born_charge_11_33_e": [3.87, 4.19], "shift_against_N_pm_per_MV_per_cm": 0.38, "shift_against_N_pm_per_percent_of_strain": 1.77}, "N": {"coordination": 3.7, "bond_A": 1.91, "bader_charge_e": -2.39, "born_charge_11_33_e": [-2.65, -2.8]}}, "mean_stress_in_the_plane_GPa": -3.8, "effective_polar_frequency_11_33_per_cm": [622, 548], "ions'_part_of_the_permittivity_33": {"linear": 6.11, "between fields of ±1 MV/cm": 6.11}, "with_the_ions_clamped": {"e33_C_per_m2": -0.53, "C33_GPa": 432}, "ions'_part_of_e33_C_per_m2": {"linear": 2.04, "between strains of ±0.5%": 2.03}}}}, "changes": {"from": "AlN with Ca on 8.33% of the cation sites and Zr on 8.33% of the cation sites, as a (0001) film at 0% biaxial strain", "the wurtzite phase's static permittivity along c": {"r²SCAN+rVV10": -0.28, "r²SCAN": -0.28, "PBEsol": -0.33, "LDA": -0.33, "methods_agree_on_the_sign": "yes"}, "the wurtzite phase's e33, in C/m²": {"r²SCAN+rVV10": -0.23, "r²SCAN": -0.23, "PBEsol": -0.25, "LDA": -0.26, "methods_agree_on_the_sign": "yes"}, "the wurtzite phase's d33 with its plane clamped, in pm/V": {"r²SCAN+rVV10": -1.2, "r²SCAN": -1.17, "PBEsol": -1.46, "LDA": -1.47, "methods_agree_on_the_sign": "yes"}, "the wurtzite phase's thickness coupling kt², in %": {"r²SCAN+rVV10": -2.6, "r²SCAN": -2.5, "PBEsol": -2.9, "LDA": -3.1, "methods_agree_on_the_sign": "yes"}, "the wurtzite phase's C33, in GPa": {"r²SCAN+rVV10": 24, "r²SCAN": 23, "PBEsol": 24, "LDA": 25, "methods_agree_on_the_sign": "yes"}}, "r²SCAN+rVV10_structure_of_the_wurtzite_phase": {"cell_A": [[9.523, 0.0, 0.0], [0.0, 10.997, 0.0], [0.0, 0.0, 10.176]], "fractional_positions": {"Al": "0.0006 0.9994 0.9981; 0.1637 0.2466 0.9956; 0.0006 0.1618 0.2484; 0.1607 0.4062 0.2494; 0.9969 0.9983 0.5012; 0.1583 0.2506 0.4998; 0.9968 0.1650 0.7484; 0.1610 0.4081 0.7495; 0.0074 0.5030 0.9933; 0.1576 0.7558 0.0026; 0.0014 0.6726 0.2550; 0.1594 0.9261 0.2503; 0.9944 0.5017 0.5097; 0.1561 0.7576 0.5026; 0.9982 0.6686 0.7490; 0.1588 0.9187 0.7539; 0.3297 0.9978 0.9954; 0.5004 0.2531 0.0041; 0.3306 0.1734 0.2443; 0.5056 0.4029 0.2476; 0.5044 0.2458 0.4948; 0.3312 0.1574 0.7522; 0.3285 0.4910 0.0155; 0.4986 0.7513 0.9984; 0.5044 0.9295 0.2565; 0.5077 0.7556 0.5081; 0.4977 0.9158 0.7514; 0.8318 0.2522 0.9897; 0.6685 0.1593 0.2556; 0.6722 0.9963 0.5037; 0.8341 0.2459 0.5048; 0.6651 0.1646 0.7422; 0.8378 0.4182 0.7533; 0.6653 0.5013 0.9966; 0.8427 0.7512 0.9929; 0.8383 0.9237 0.2562; 0.6765 0.5004 0.5116; 0.8379 0.7524 0.5087; 0.6749 0.6717 0.7502; 0.8403 0.9151 0.7485", "Ca": "0.3330 0.0110 0.4968; 0.5042 0.4008 0.7543; 0.3293 0.6668 0.7606; 0.6674 0.0046 0.9887", "Zr": "0.3265 0.6729 0.2308; 0.3303 0.4892 0.4819; 0.8416 0.4126 0.2468; 0.6715 0.6764 0.2506", "N": "0.9975 0.0038 0.1865; 0.1587 0.2480 0.1828; 0.9968 0.1643 0.4376; 0.1362 0.4108 0.4322; 0.9982 0.0046 0.6878; 0.1626 0.2439 0.6901; 0.9970 0.1663 0.9370; 0.1681 0.4135 0.9407; 0.0162 0.5107 0.1831; 0.1485 0.7641 0.1891; 0.9958 0.6624 0.4409; 0.1422 0.9101 0.4294; 0.0017 0.4994 0.6962; 0.1419 0.7628 0.6838; 0.0045 0.6643 0.9377; 0.1634 0.9172 0.9452; 0.3318 0.0042 0.1958; 0.5066 0.2413 0.1909; 0.3287 0.2083 0.4229; 0.5275 0.4117 0.4373; 0.3264 0.9935 0.7152; 0.4943 0.2145 0.6716; 0.3339 0.1689 0.9442; 0.4956 0.4215 0.9750; 0.3321 0.4811 0.2126; 0.5029 0.7698 0.1850; 0.3332 0.6799 0.4433; 0.5232 0.9073 0.4361; 0.3108 0.4824 0.6718; 0.5229 0.7577 0.6875; 0.3268 0.6605 0.9955; 0.4759 0.9022 0.9340; 0.6727 0.9994 0.2096; 0.8328 0.2376 0.1826; 0.6725 0.1642 0.4421; 0.8350 0.4143 0.4494; 0.6724 0.9974 0.6974; 0.8341 0.2527 0.6903; 0.6625 0.2002 0.9223; 0.8382 0.4219 0.9483; 0.6612 0.4980 0.1874; 0.8482 0.7590 0.1853; 0.6728 0.6640 0.4507; 0.8356 0.9137 0.4447; 0.6900 0.5112 0.6926; 0.8372 0.7508 0.6925; 0.6686 0.6685 0.9476; 0.8591 0.9050 0.9299"}}, "run_times": ["one phase's search with PET-MAD, and its r²SCAN+rVV10 relaxations in our DFT code, 2 runs (96 atoms): 150 to 359 s each on 4 vCPUs (AMD EPYC).", "one phase's r²SCAN+rVV10 relaxations in our DFT code as a clamped film, with starts and steps from PET-MAD (96 atoms): 168 s on 4 vCPUs (AMD EPYC).", "r²SCAN+rVV10 relaxations and responses to fields and strains, for 1 phase, in our DFT code (96 atoms): 1,157 s on 16 vCPUs (Intel Xeon).", "the phases relaxed again in r²SCAN, in our DFT code, with steps from PET-MAD (96 atoms): 48 s on 8 vCPUs (AMD EPYC).", "r²SCAN relaxations and responses to fields and strains, for 1 phase, in our DFT code (96 atoms): 693 s on 16 vCPUs (Intel Xeon).", "the phases relaxed again in PBEsol, in our DFT code, with steps from PET-MAD (96 atoms): 37 s on 8 vCPUs (AMD EPYC).", "PBEsol relaxations and responses to fields and strains, for 1 phase, in our DFT code (96 atoms): 505 s on 16 vCPUs (Intel Xeon).", "the phases relaxed again in LDA, in our DFT code, with steps from PET-MAD (96 atoms): 59 s on 8 vCPUs (AMD EPYC).", "LDA relaxations and responses to fields and strains, for 1 phase, in our DFT code (96 atoms): 209 s on 16 vCPUs (AMD EPYC).", "HSE06 single points in our DFT code, with a search for lower electronic states (96 atoms): 16 s on one H100."]}